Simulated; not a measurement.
{"title": "GeH₃SiH₃(g) → GeH₂SiH₃* + H*, at two bonded surface atoms (bare Ge and bare Ge) on otherwise H-covered Ge(110)", "sort": "dissociative adsorption", "process": "epitaxy on Ge from the vapour, or its doping, pretreatment or contamination", "equation": "GeH₃SiH₃(g) → GeH₂SiH₃* + H*", "surface": "H-covered Ge(110): unreconstructed. Each dangling bond bears H, except at the reacting site. The site is two bonded surface atoms (Ge and Ge), which are bare. What it costs to uncover a site isn't counted. In the equation, * marks a group on the surface.", "molecules": ["germylsilane"], "series": [{"series": "dissociative adsorption, as the reaction changes (crystal: Ge; face: (110); cover of the other sites: H; at two bonded surface atoms (bare Ge and bare Ge))", "what_changes": "the reaction", "here": "GeH₃SiH₃(g) → GeH₂SiH₃* + H*"}, {"series": "dissociative adsorption, as the crystal changes (reaction: GeH₃SiH₃(g) → GeH₂SiH₃* + H*; face: (110); cover of the other sites: H; site: two bonded surface atoms)", "what_changes": "the crystal", "here": "Ge, at two bonded surface atoms (bare Ge and bare Ge)"}, {"series": "dissociative adsorption, as the face changes (reaction: GeH₃SiH₃(g) → GeH₂SiH₃* + H*; crystal: Ge; cover of the other sites: H)", "what_changes": "the face", "here": "(110), at two bonded surface atoms (bare Ge and bare Ge)"}], "method": {"slab": "The slab has 5 atomic layers, and was built at the bulk's r²SCAN+rVV10 lattice constants. Its lowest layer is held, as is the underside's ending of H. The top's reconstruction and cover were chosen, and weren't tested against others. For this record DFT relaxed all but the 24 held atoms of the slab's 82 (Ge₆₀H₂₂), in a periodic cell of 12.00 by 11.31 Å at 90° (1.36 nm²) that is 27.5 Å high.", "dft": "Plane-wave PAW DFT in our DFT code, with a cutoff of 510 eV (around which the plane waves fade out), a 2×2 mesh of k-points shifted from Γ by 0.5 and 0.5 of a step, Gaussian smearing of 0.02 eV and a dipole correction. Each gas is one molecule in a box, at the same cutoff. Structures were converged on r²SCAN+rVV10's own forces, to 0.03 eV/Å unless a doubt says otherwise, by our optimiser, in which a learned potential only chooses the next point. Each energy is then a single point with a search for lower electronic states, magnetic ones included. The values in HSE06-D3(BJ), rev-vdW-DF2 and RPBE are such single points on r²SCAN+rVV10's structures, and not those methods' own minima or saddles. RPBE has no dispersion term, so can put a state that dispersion binds, as it does a large adsorbed molecule, far too high.", "search": "Paths were searched with the potential PET-MAD (PET-MAD-S 1.6, learned from r²SCAN without spin), with D3(BJ) added. From 2 choices of reacting atoms it relaxed 112 poses with the bonds half made, tried to climb from 20 of them to saddles, and drove the bonds from 10 other starts, and found 8 paths, repeats included. 5 of the lowest paths were then tried in DFT. The record gives one that runs downhill from the gas if there is one, and otherwise the lowest, preferring those without side reactions. Each saddle has a negative curvature in DFT, and was followed down on both sides. A lower path, or another reaction altogether, may exist. Any barrier between the gas and the path's start wasn't searched for in DFT.", "clusters": "A value “on a cluster” is the slab's in HSE06-D3(BJ), plus the named method's less HSE06-D3(BJ)'s on H18Ge7Si, which is cut from each structure around the reacting atoms, with H on its 10 cut bonds. A gas is its own cluster. Those runs are our DFT code's, all-electron and scalar-relativistic, with the functionals in x2c-TZVPPall with added diffuse functions, and with no counterpoise correction. Whatever the cluster leaves out, such as most of a molecule's binding by dispersion, stays the hybrid's. As a test of the cut, the change from r²SCAN+rVV10 to HSE06-D3(BJ) in the barrier differs by 0.01 eV between cluster and slab, or 1% of that value.", "zero_point_terms": "They are harmonic, from the vibrations of 16 atoms at and around the reacting bonds, with all the others held. Each is for r²SCAN+rVV10's own states, and needn't suit a method whose value is between others.", "warnings": "The optimiser's points go through the program's interface for dynamics, which can warn of a trajectory's energy whenever the search jumps to an unrelated structure. A real change of electronic state at a given structure shows against its single point, and is then listed as a doubt."}, "known_errors": ["This sort of step missed our check against measurements. Against 3 measured activation energies of hydrides' and HCl's sticking on Si(001) and Ge(001), with zero-point terms added and the lowest of our mechanisms for each, r²SCAN+rVV10 was off by 0.33 eV on average (98% of their mean size), and too low in each. On the same structures the error was 0.26 eV (77%) in HSE06-D3(BJ), 0.21 eV (62%) in rev-vdW-DF2, 0.19 eV (57%) in RPBE. An apparent activation energy of sticking is only a rough measure of the saddle's energy from the gas.", "In 94 random steps of this kind, a second search with two to four times the tries found a path more than 0.1 eV lower, or one with no barrier, in 6, where barriers averaged 1.0 eV. Six slower ones hadn't ended, and neither search can find a mechanism that wasn't among its routes.", "On our structures, mostly of non-metals, VASP's single points repeated 133 of r²SCAN+rVV10's barriers to 0.008 eV on average (1% of their mean size), and 159 reaction energies to 0.012 eV (1%). A finer k-mesh moved such values by under 0.01 eV on average (under 1%), and by 0.17 eV at most.", "Energies are electronic ones, extrapolated to no smearing, with no zero-point, thermal or entropy terms and no spin–orbit coupling. They hold for this slab and coverage, and the slab's size wasn't varied for this case."], "reacting_bonds": {"site_and_mechanism": "GeH₂SiH₃ goes to a surface Ge atom and H to the other", "bonds_to_form": ["Ge83–Ge8", "H88–Ge4"], "bonds_to_break": ["Ge83–H88"]}, "outcome": "One saddle was found on the path.", "values": [{"quantity": "barrier", "definition": "The energy of the saddle less that of the adsorbed complex. The path itself starts 0.05 eV above the latter, and no barrier between those two was calculated.", "eV": {"r²SCAN+rVV10": 0.68, "HSE06-D3(BJ)": 0.7, "rev-vdW-DF2": 0.76, "RPBE": 0.74, "ωB97M-V on a cluster": 0.84}, "agreement": "The slab's 3 methods with dispersion span 0.08 eV, or 12% of r²SCAN+rVV10's value.", "zero_point_term_to_add_eV": {"r²SCAN+rVV10": -0.03}}, {"quantity": "saddle's energy from the gas", "definition": "The energy of the saddle less that of the reactants apart. It's negative where the saddle lies below the gas's level.", "eV": {"r²SCAN+rVV10": 0.23, "HSE06-D3(BJ)": 0.08, "rev-vdW-DF2": 0.38, "RPBE": 0.96, "ωB97M-V on a cluster": 0.3}, "agreement": "The slab's 3 methods with dispersion agree on the sign, and span 0.30 eV, or 130% of r²SCAN+rVV10's value. RPBE, without dispersion, has the same sign as r²SCAN+rVV10.", "zero_point_term_to_add_eV": {"r²SCAN+rVV10": -0.02}}, {"quantity": "reverse barrier", "definition": "The energy of the saddle less that of the path's end.", "eV": {"r²SCAN+rVV10": 2.07, "HSE06-D3(BJ)": 2.1, "rev-vdW-DF2": 1.81, "RPBE": 1.76, "ωB97M-V on a cluster": 2.27}, "agreement": "The slab's 3 methods with dispersion span 0.29 eV, or 14% of r²SCAN+rVV10's value.", "zero_point_term_to_add_eV": {"r²SCAN+rVV10": -0.07}}, {"quantity": "largest rise", "definition": "Each method's own largest rise from one state to a later one, between the reactants and the products, among the states that it calculated. In r²SCAN+rVV10 it's from the adsorbed complex to the saddle.", "eV": {"r²SCAN+rVV10": 0.68, "HSE06-D3(BJ)": 0.7, "rev-vdW-DF2": 0.76, "RPBE": 0.96, "ωB97M-V on a cluster": 0.84}, "agreement": "The slab's 3 methods with dispersion span 0.08 eV, or 12% of r²SCAN+rVV10's value.", "zero_point_term_to_add_eV": {"r²SCAN+rVV10": -0.03}}, {"quantity": "adsorption energy", "definition": "The energy of the adsorbed complex less that of the reactants apart. It's negative where the gas binds, before it reacts. Only places near the reacting sites were searched.", "eV": {"r²SCAN+rVV10": -0.45, "HSE06-D3(BJ)": -0.62, "rev-vdW-DF2": -0.38, "RPBE": 0.22, "ωB97M-V on a cluster": -0.54}, "agreement": "The slab's 3 methods with dispersion agree on the sign, and span 0.24 eV, or 53% of r²SCAN+rVV10's value. RPBE, without dispersion, has the opposite sign to r²SCAN+rVV10.", "zero_point_term_to_add_eV": {"r²SCAN+rVV10": 0.01}}, {"quantity": "reaction energy", "definition": "The energy of the path's end less that of the reactants apart. It's negative where the step releases energy. The product is the minimum in which this path ends, and may not be the lowest.", "eV": {"r²SCAN+rVV10": -1.84, "HSE06-D3(BJ)": -2.02, "rev-vdW-DF2": -1.43, "RPBE": -0.8, "ωB97M-V on a cluster": -1.97}, "agreement": "The slab's 3 methods with dispersion agree on the sign, and span 0.59 eV, or 32% of r²SCAN+rVV10's value. RPBE, without dispersion, has the same sign as r²SCAN+rVV10.", "zero_point_term_to_add_eV": {"r²SCAN+rVV10": 0.04}}, {"quantity": "reaction energy to the lowest product found", "definition": "The same equation's energy, to the lowest product of a separate search over sites and conformers, which a learned potential proposed and DFT relaxed. No path to that product was calculated. This case's series take this value. Its route or site, before it relaxed: GeH₂SiH₃ goes to a surface Ge atom and H to the other. In it Ge4 is bonded to H88, Ge16, Ge7 and Ge8; Ge8 is bonded to Ge4, Ge83, Ge5 and Ge20; Ge83 is bonded to H90, H89, Si84 and Ge8; H88 is bonded to Ge4.", "eV": {"r²SCAN+rVV10": -1.91, "HSE06-D3(BJ)": -2.09, "rev-vdW-DF2": -1.5, "RPBE": -0.9}, "agreement": "The slab's 3 methods with dispersion agree on the sign, and span 0.59 eV, or 31% of r²SCAN+rVV10's value. RPBE, without dispersion, has the same sign as r²SCAN+rVV10."}], "rate_constants": {"about": "log₁₀ of rates in s⁻¹ over one saddle at one site, by harmonic transition-state theory. Each takes its method's energies, and r²SCAN+rVV10's quantum vibrations of the atoms that the zero-point terms cover, with those under 50 cm⁻¹ raised to that. The spread is that of the methods with dispersion. It isn't the whole error, since tunnelling, other paths, anharmonic motion and the other atoms' entropy are left out. None is given where a barrier is too low for the theory, or from a molecule that the method binds by under 3kT. They haven't been checked against measurements, and aren't rates of growth or etching.", "tables": [{"of": "From the gas over the saddle. It's for a free site and an ideal gas at 1 Torr, and holds while adsorbed molecules mostly desorb again. None is given where they would mostly fill the site.", "rates": [{"celsius": 300, "log10_per_second": {"r²SCAN+rVV10": -1.0, "HSE06-D3(BJ)": 0.3, "rev-vdW-DF2": -2.3, "RPBE": -7.4, "ωB97M-V on a cluster": -1.6}, "spread_in_decades": 2.6}, {"celsius": 400, "log10_per_second": {"r²SCAN+rVV10": -0.6, "HSE06-D3(BJ)": 0.5, "rev-vdW-DF2": -1.7, "RPBE": -6.1, "ωB97M-V on a cluster": -1.1}, "spread_in_decades": 2.2}, {"celsius": 500, "log10_per_second": {"r²SCAN+rVV10": -0.3, "HSE06-D3(BJ)": 0.7, "rev-vdW-DF2": -1.3, "RPBE": -5.1, "ωB97M-V on a cluster": -0.7}, "spread_in_decades": 2.0}]}, {"of": "From the adsorbed complex over the saddle. The molecule can desorb instead, so this doesn't rank gases by how readily they react.", "rates": [{"celsius": 300, "log10_per_second": {"r²SCAN+rVV10": 6.5, "HSE06-D3(BJ)": 6.3, "rev-vdW-DF2": 5.8, "RPBE": null, "ωB97M-V on a cluster": 5.1}, "spread_in_decades": 1.4}, {"celsius": 400, "log10_per_second": {"r²SCAN+rVV10": 7.4, "HSE06-D3(BJ)": 7.2, "rev-vdW-DF2": 6.7, "RPBE": null, "ωB97M-V on a cluster": 6.1}, "spread_in_decades": 1.3}, {"celsius": 500, "log10_per_second": {"r²SCAN+rVV10": 8.0, "HSE06-D3(BJ)": 7.9, "rev-vdW-DF2": 7.4, "RPBE": null, "ωB97M-V on a cluster": 6.9}, "spread_in_decades": 1.1}]}, {"of": "Backwards from the path's end over the saddle.", "rates": [{"celsius": 300, "log10_per_second": {"r²SCAN+rVV10": -4.3, "HSE06-D3(BJ)": -4.6, "rev-vdW-DF2": -2.1, "RPBE": -1.6, "ωB97M-V on a cluster": -6.1}, "spread_in_decades": 4.0}, {"celsius": 400, "log10_per_second": {"r²SCAN+rVV10": -1.7, "HSE06-D3(BJ)": -1.9, "rev-vdW-DF2": 0.3, "RPBE": 0.6, "ωB97M-V on a cluster": -3.2}, "spread_in_decades": 3.5}, {"celsius": 500, "log10_per_second": {"r²SCAN+rVV10": 0.3, "HSE06-D3(BJ)": 0.1, "rev-vdW-DF2": 2.0, "RPBE": 2.3, "ωB97M-V on a cluster": -1.0}, "spread_in_decades": 3.0}]}]}, "notes": ["HSE06-D3(BJ)'s values, and those on a cluster that build on them, are less sure, since the program warned of the adsorbed complex (dispersion reference change)."], "states": {"about": "All of these are r²SCAN+rVV10's, unless a key names another method. An atom's number is its place in the cell, and a bonded neighbour is any atom within about 1.3 times the sum of the covalent radii, which at a saddle can be a mere contact. Energies count from the surface before the step, with any arriving gas far away. An imaginary wavenumber is from DFT's curvature along a direction that the optimiser's model gave, so its size is a lower limit. Stiff vibrations are the harmonic ones above 1300 cm⁻¹, of the atoms around the reacting bonds alone. Bader's charges are left out where their basins were doubtful, and on a slab with covalent bonds between like atoms, where their signs can mislead. Löwdin's are on another scale, and are too positive by the electrons that their orbitals miss, as their mean shows. A slab's gap and edges are those of the whole thin slab at its k-points, surface states and underside included, so they aren't the material's own. Those points omit Γ, so they can overstate even the slab's gap, and serve only to compare states. Where a molecule has no bound empty level, its LUMO is a state of its box. The dipole is the whole cell's, and is positive where its positive end is on top.", "in_order": [{"state": "the surface before the step", "is": "a minimum", "stiff_vibrations_per_cm": [2015, 2043], "bonded_neighbours_Å": {"Ge4": "Ge8 2.43, Ge7 2.43, Ge16 2.43", "Ge8": "Ge4 2.43, Ge5 2.50, Ge20 2.57"}, "loewdin_charges_e": {"Ge4": 0.18, "Ge8": -0.08, "mean of all atoms": 0.03}, "gap_eV": {"r²SCAN+rVV10": 0.98, "HSE06-D3(BJ)": 1.33}, "band_edges_from_the_vacuum_eV": {"r²SCAN+rVV10": {"highest_filled": -5.0, "lowest_empty": -4.02}, "HSE06-D3(BJ)": {"highest_filled": -5.14, "lowest_empty": -3.81}}, "dipole_e_Å": -0.06}, {"state": "the arriving gas", "is": "a molecule of GeSiH₆", "lengths_Å": {"Ge83–H88": 1.52}, "stiff_vibrations_per_cm": [2136, 2145, 2146, 2218, 2227, 2227], "bonded_neighbours_Å": {"Ge83": "H88 1.52, H89 1.52, H90 1.52, Si84 2.36", "H88": "Ge83 1.52"}, "loewdin_charges_e": {"Ge83": 0.24, "H88": -0.03, "mean of all atoms": 0.05}, "homo_lumo_gap_eV": {"r²SCAN+rVV10": 7.11, "HSE06-D3(BJ)": 7.27}}, {"state": "the adsorbed complex", "is": "a minimum off the path, the lowest that was found with the gas whole, which may lie at another site", "energy_eV": -0.45, "lengths_Å": {"Ge83–H88": 1.58, "H88–Ge4": 2.0, "Ge83–Ge4": 3.3}, "stiff_vibrations_per_cm": [1790, 2002, 2037, 2126, 2156, 2216, 2233, 2248], "bonded_neighbours_Å": {"Ge4": "Ge7 2.45, Ge16 2.45, Ge8 2.46", "Ge83": "H89 1.52, H90 1.53, H88 1.58, Si84 2.37", "H88": "Ge83 1.58"}, "loewdin_charges_e": {"Ge4": 0.18, "Ge83": 0.29, "H88": -0.06, "mean of all atoms": 0.03}, "gap_eV": {"r²SCAN+rVV10": 1.28, "HSE06-D3(BJ)": 1.65}, "dipole_e_Å": 0.27}, {"state": "the path's start", "is": "a minimum", "energy_eV": -0.39, "lengths_Å": {"Ge83–Ge8": 3.88, "H88–Ge4": 1.99, "Ge83–H88": 1.59}}, {"state": "the saddle", "is": "a saddle", "energy_eV": 0.23, "lengths_Å": {"Ge83–Ge8": 2.99, "H88–Ge4": 1.64, "Ge83–H88": 1.9}, "angles_deg": {"H88–Ge83–Ge8": 73, "Ge83–H88–Ge4": 119}, "imaginary_wavenumber_per_cm": 272, "stiff_vibrations_per_cm": [1622, 2010, 2026, 2046, 2141, 2172, 2236, 2251], "bonded_neighbours_Å": {"Ge4": "H88 1.64, Ge16 2.44, Ge7 2.44, Ge8 2.45, Ge83 3.05", "Ge8": "Ge4 2.45, Ge5 2.47, Ge20 2.48, Ge83 2.99", "Ge83": "H89 1.52, H90 1.54, H88 1.90, Si84 2.37, Ge8 2.99, Ge4 3.05", "H88": "Ge4 1.64, Ge83 1.90"}, "loewdin_charges_e": {"Ge4": 0.13, "Ge8": -0.17, "Ge83": 0.35, "H88": -0.04, "mean of all atoms": 0.03}, "gap_eV": {"r²SCAN+rVV10": 0.95, "HSE06-D3(BJ)": 1.32}, "dipole_e_Å": 0.27}, {"state": "the path's end", "is": "a minimum", "energy_eV": -1.84, "lengths_Å": {"Ge83–Ge8": 2.45, "H88–Ge4": 1.54, "Ge83–H88": 3.73}, "stiff_vibrations_per_cm": [2033, 2038, 2046, 2068, 2087, 2199, 2221, 2232], "bonded_neighbours_Å": {"Ge4": "H88 1.54, Ge16 2.43, Ge7 2.44, Ge8 2.44", "Ge8": "Ge5 2.44, Ge4 2.44, Ge83 2.45, Ge20 2.45", "Ge83": "H90 1.54, H89 1.54, Si84 2.37, Ge8 2.45", "H88": "Ge4 1.54"}, "loewdin_charges_e": {"Ge4": 0.09, "Ge8": 0.02, "Ge83": 0.11, "H88": -0.03, "mean of all atoms": 0.03}, "gap_eV": {"r²SCAN+rVV10": 2.1, "HSE06-D3(BJ)": 2.46}, "dipole_e_Å": -0.02}]}, "structures": {"about": "Positions in Å of the reacting groups and the atoms that hold them, with the vacuum along +z. The slab is periodic in its plane, so two bonded atoms may be printed a cell apart. The minima and saddles are r²SCAN+rVV10's.", "the path's start": "Ge4 2.17 4.56 14.91; Ge5 5.92 4.32 15.20; Ge7 0.00 5.66 15.14; Ge8 4.07 5.96 15.62; Ge16 2.02 2.81 13.22; Ge20 3.98 7.00 13.32; Ge83 2.47 3.30 17.95; Si84 2.32 5.42 19.04; H85 1.60 5.20 20.32; H86 3.69 5.91 19.32; H87 1.57 6.38 18.20; H88 1.85 3.39 16.49; H89 3.89 2.84 17.72; H90 1.65 2.18 18.60", "the saddle": "Ge4 2.09 4.39 14.97; Ge5 5.93 4.29 15.18; Ge7 0.00 5.64 15.17; Ge8 4.02 5.83 15.45; Ge16 1.98 2.75 13.18; Ge20 4.02 7.08 13.31; Ge83 2.88 4.56 17.91; Si84 2.97 6.75 18.82; H85 2.65 6.72 20.28; H86 4.33 7.27 18.59; H87 1.95 7.56 18.13; H88 2.16 3.63 16.42; H89 4.14 3.70 17.99; H90 1.71 3.78 18.54", "the path's end": "Ge4 2.01 4.26 15.17; Ge5 5.99 4.26 15.19; Ge7 0.00 5.63 15.18; Ge8 4.00 5.67 15.25; Ge16 2.00 2.81 13.21; Ge20 4.00 7.09 13.26; Ge83 3.72 6.50 17.54; Si84 4.64 8.38 18.64; H85 4.09 8.32 20.02; H86 6.12 8.32 18.72; H87 4.22 9.67 18.03; H88 2.01 3.37 16.43; H89 4.17 5.27 18.35; H90 2.20 6.57 17.73"}, "run_times": ["relaxations with the learned potential PET-MAD and D3(BJ) (82 atoms): 18 s on 8 vCPUs (Intel Xeon).", "search for the step's paths with the learned potential PET-MAD and D3(BJ) (90 atoms): 2,244 s on 16 vCPUs (AMD EPYC).", "r²SCAN+rVV10 relaxation in our DFT code, with the learned potential PET-MAD choosing the steps, 7 runs (82 to 90 atoms): 73 to 148 s each on 16 vCPUs (AMD EPYC).", "r²SCAN+rVV10 single point in our DFT code, with a search for lower electronic states, 10 runs (82 to 90 atoms): 129 to 633 s each on 16 vCPUs (AMD EPYC, Intel Xeon).", "r²SCAN+rVV10 relaxation of a molecule in our DFT code, with the learned potential PET-MAD choosing the steps (8 atoms): 19 s on 8 vCPUs (AMD EPYC).", "r²SCAN+rVV10 single point of a molecule in our DFT code, with a search for lower electronic states (8 atoms): 21 s on 8 vCPUs (AMD EPYC).", "r²SCAN+rVV10 search for saddles and their ends in our DFT code, with the learned potential PET-MAD choosing the steps (90 atoms): 1,890 s on 16 vCPUs (AMD EPYC).", "search for the lowest product with the learned potential PET-MAD and D3(BJ) (90 atoms): 217 s on 16 vCPUs (AMD EPYC).", "rev-vdW-DF2 single point in our DFT code, with a search for lower electronic states, 2 runs (82 to 90 atoms): 88 to 182 s each on 16 vCPUs (AMD EPYC).", "RPBE single point in our DFT code, with a search for lower electronic states, 2 runs (82 to 90 atoms): 88 to 160 s each on 16 vCPUs (AMD EPYC, Intel Xeon).", "HSE06-D3(BJ) single point in our DFT code, with a search for lower electronic states (90 atoms): 873 s on 16 vCPUs (AMD EPYC).", "ωB97M-V single point in our DFT code, with a search for lower electronic states (90 atoms): 2,420 s on 16 vCPUs (AMD EPYC).", "rev-vdW-DF2 single point of a molecule in our DFT code, with a search for lower electronic states (8 atoms): 23 s on 8 vCPUs (Intel Xeon).", "RPBE single point of a molecule in our DFT code, with a search for lower electronic states (8 atoms): 13 s on 8 vCPUs (Intel Xeon).", "HSE06-D3(BJ) single point of a molecule in our DFT code, with a search for lower electronic states (8 atoms): 26 s on 8 vCPUs (Intel Xeon).", "HSE06-D3(BJ) single point in our DFT code, with a search for lower electronic states (82 atoms): 23 s on one H200.", "rev-vdW-DF2 single points on 3 structures in our DFT code, with a search for lower electronic states (90 atoms): 1,140 s on 16 vCPUs (Intel Xeon).", "RPBE single points on 3 structures in our DFT code, with a search for lower electronic states (90 atoms): 267 s on 16 vCPUs (AMD EPYC).", "HSE06-D3(BJ) single points on 3 structures in our DFT code, with a search for lower electronic states (90 atoms): 68 s on one H100.", "r²SCAN+rVV10 force constants by finite differences in our DFT code, 4 runs (82 to 90 atoms): 974 to 2,087 s each on 16 vCPUs (AMD EPYC, Intel Xeon 6975P-C).", "r²SCAN+rVV10 force constants by finite differences in our DFT code (8 atoms): 204 s on 8 vCPUs (Intel Xeon).", "single points of a molecule or a capped cluster in HSE06-D3(BJ), ωB97M-V, r²SCAN+rVV10, in a triple-zeta basis, in our DFT code, 5 runs (8 to 26 atoms): 7 to 55 s each on 8 vCPUs (AMD EPYC, AMD EPYC 9755, Intel Xeon)."]}